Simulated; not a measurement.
{"formula": "BaB2Se6", "space_group": "Cmce", "property": "lattice thermal conductivity", "of": {"temperature_K": 600}, "method": {"name": "the phonons' Boltzmann equation with three-phonon, four-phonon and isotope scattering, and wave-like tunnelling between branches, on forces from r²SCAN", "program": "The DFT code, phono3py 4.13 and FourPhonon 1.3, with our own scripts for the force constants", "known_error": "In our tests near 300 K, some in PBEsol, crystals that were too anharmonic for this method or had imaginary modes came out at 0.3 to 4 times the measured value."}, "notes": ["An element's sites are numbered in the order in which the structure lists them.", "Wavevectors q are in the reciprocal axes of the conventional cell.", "The remaining notes are on the crystal's structure and ground state.", "The gap in r²SCAN is typically 20 to 30% too narrow, by our tests."], "caution": "Some of these results are doubtful; see the notes after them.", "values": {"conductivity_W_per_m_K": null}, "structure": {"cell": {"a": 11.398, "b": 7.715, "c": 10.515}, "sites": [["Ba", "4a", 0, 0, 0], ["B", "8d", 0.3867, 0, 0], ["Se", "8f", 0, 0.0993, 0.3634], ["Se", "16g", 0.208, 0.1853, 0.5921]], "relaxed_in": "r²SCAN", "starting_structure": "a measured one from the Crystallography Open Database"}, "ground_state": {"method": "r²SCAN", "program": "dft", "energy_above_hull_meV_per_atom": 4, "magnetic_order": "none"}, "notes_on_the_results": {"notes": ["The conductivity isn't settled, since at 600 K the calculated widths of its phonons are on average 14.6% of their frequencies, and we trust this perturbation theory only up to 8%. Without four-phonon scattering, whose calculated rates are unsure once they are so high, the mean width would be 8.4%. The fitted force constants give no imaginary phonon.", "The solution itself came to 0.33 W/(m K), as a mean over directions. That and the figures below may be far off, and count as no values. In our tests, crystals that were too anharmonic mostly came out at 0.4 to 0.9 times their measured conductivities, but CuI at 4 times. The force constants were fitted to the forces in 78 randomly displaced supercells, with Born charges found by perturbation theory with r²SCAN.", "By direction, the solution came to 0.42 W/(m K) along a, 0.42 along b and 0.14 along c.", "The heat capacity is 1.54 MJ/(m³ K). In displacements as large as classical thermal motion's, the cubic forces are 24% of the harmonic ones. The strongest bonds set that figure, which says little of a loosely held atom. Over all the modes, most of which carry little heat, the phonons' widths are on average 14.6% of their frequencies, and would be 8.4% without four-phonon scattering. Four-phonon collisions make 33% of the scattering of those that carry the heat.", "Half of the heat is carried by phonons below 39 cm⁻¹, and nine tenths below 173, in a spectrum that reaches 657 and whose widest gap runs from 281 to 525. Half is carried by free paths of over 1.0 nm, in modes that hold 2.9% of the heat capacity. Half is carried by phonons that are faster than 1.2 km/s, and half by those that live longer than 0.89 ps. These medians follow whichever modes still carry the heat, so more scattering can raise them. Those figures are of the mean over directions. In the worst one, half of the heat is carried by modes that hold 0.19% of the heat capacity, and the carriers' velocities have a median component that way of 0.84 km/s, and their lifetimes a median of 1.8 ps. In the best, those are 1.1%, 1.2 km/s and 0.84 ps.", "By frequency, in steps of 25 cm⁻¹ from zero, the shares of the heat are 31, 29, 11, 8, 4, 5, 4, 4 and 1%, with 5% above 225. By branch, counted from the lowest at each wavevector, the first 6 carry 12, 6, 9, 9, 8 and 10%, and the other 48 together 47%.", "These are the 8 modes with the largest shares of the heat on this mesh of 350 wavevectors, each with its number of equivalent wavevectors, its frequency, speed and lifetime, and their joint share: branch 4 at q = (0, 1/7, 1/5), ×4, 25 cm⁻¹, 3.5 km/s, 2.8 ps, 3.7%; branch 6 at q = (1/5, 1/7, 1/5), ×8, 36 cm⁻¹, 3.4 km/s, 1.2 ps, 2.6%; branch 6 at q = (1/5, 1/7, 0), ×4, 35 cm⁻¹, 3.6 km/s, 1.7 ps, 2.4%; branch 2 at q = (0, 0, 1/5), ×2, 7 cm⁻¹, 1.1 km/s, 26 ps, 2.1%; branch 1 at q = (1/5, 1/7, 0), ×4, 10 cm⁻¹, 1.2 km/s, 13 ps, 2.1%; branch 1 at q = (0, 1/7, 0), ×2, 6 cm⁻¹, 1.0 km/s, 24 ps, 1.5%; branch 1 at q = (1/5, 0, 0), ×2, 7 cm⁻¹, 1.2 km/s, 17 ps, 1.4%; branch 5 at q = (1/5, 0, 0), ×2, 19 cm⁻¹, 3.2 km/s, 2.2 ps, 1.3%. The modes nearest Γ also stand for the longer waves that the mesh misses, so their shares, and those of the lowest frequencies, depend on the mesh. The four-phonon rates are sampled at random, so the lifetime and share of a mode that is scattered mostly that way can be far off.", "It would be 37% higher without four-phonon scattering, 2% higher with one isotope of each element, and 1% lower by relaxation times, which treat every collision as resisting the flow. Tunnelling between modes gives 53% of it, or 0.17 W/(m K), which is left out of the shares of the heat above. Our own correction for the longest sound waves, which phono3py's mesh samples poorly, gives 4% of the conductivity. In grains of 100 nm, whose walls scatter every phonon, it is 0.32 W/(m K), or 97% as much. Of the heat in those grains, tunnelling aside, half is carried below 43 cm⁻¹ and nine tenths below 174, and the lowest three branches carry 25%. With the bulk crystal's tunnelling, the conductivity within such a grain is 0.41 W/(m K) along a, 0.42 along b and 0.14 along c. Tunnelling isn't calculated again for the mean values without four-phonon scattering, with one isotope of each element and in grains, but is held at 0.17 W/(m K).", "By the fitted force constants, the lowest optical mode at Γ is 8 cm⁻¹, with 60% of its kinetic energy on Ba and 40% on Se (26% on Se2 and 13% on Se1); and the lowest mode of the waves that double the cell, at q = (0, 0, 1/2), is 13 cm⁻¹, moving the atoms mostly along b, with 75% of its kinetic energy on Se (50% on Se2 and 25% on Se1) and 22% on Ba. Under 40 cm⁻¹ the fit can be off by tens of cm⁻¹, and can hide a weak instability.", "At 600 K its phonons are strongly damped. Heat then also shifts their frequencies, which is left out, and can change the value by a third or more.", "In its harmonic spectrum, by frozen waves, a mode at Γ or on the zone's boundary is too soft, beside the calculation's noise, to be sure of its frequency or that it's real."]}, "run_times": {"this_property": ["Drawing of randomly displaced supercells: 2 s on 4 vCPUs (AMD EPYC).", "r²SCAN single point, 82 runs: from 11 s (54 atoms, 6 k-points) to 49 s (90 atoms, 2×2×2 k-mesh) on 16 vCPUs (AMD EPYC), summing to 36 min.", "r²SCAN DFPT permittivity and Born charges with their ground state (18 atoms, 32 k-points, further k-points of its own for the field's response): 66 s on 16 vCPUs (AMD EPYC).", "phono3py and FourPhonon, phonon Boltzmann transport with three-phonon scattering and randomly sampled four-phonon processes, after a fit of force constants to given forces (18 atoms, 350 three-phonon q-points): 3.1 min on 16 vCPUs (Intel Xeon).", "Together these used 11 vCPU-hours."]}}